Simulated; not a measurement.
{"material": "amorphous In₅₀Hf₂₇Si₁₇Ge₆ oxide", "nominal_atomic_percent": {"Ge": 2.18, "Hf": 9.82, "In": 18.18, "O": 63.64, "Si": 6.18}, "how_its_cells_were_made": "The learned potential PET-MAD-S 1.6 cooled 6 melts of about 99 atoms (starting temperature 3900 to 4500 K) at 86 to 99 K/ps, with its pressure corrected to DFT's, to 45% of their starting temperature, and then to 300 K in a few ps. VASP, in r²SCAN+rVV10 without spin, then relaxed each glass's atoms and volume at 0 K. Springs kept the hot anions from pairing. So fast a quench leaves more disorder than a real glass has, and the composition may really crystallise or unmix.", "cell": "Number 6 of 6. One cell's values scatter about the glass's.", "atoms_in_the_cell": {"Ge": 2, "Hf": 9, "In": 18, "O": 63, "Si": 7}, "structure": {"method": "A learned potential's quench, last relaxed in r²SCAN+rVV10 by our DFT code.", "cubic_cell_side_angstrom": 10.847, "positions_angstrom": {"Ge": [[8.07, 4.58, 0.78], [3.59, 4.09, 6.15]], "Hf": [[8.98, 0.62, 3.39], [0.63, 2.03, 1.78], [5.56, 1.76, 4.38], [1.43, 7.03, 4.54], [9.18, 6.08, 6.19], [6.2, 8.81, 1.08], [8.14, 0.96, 6.99], [6.67, 1.2, 1.07], [5.37, 9.59, 9.02]], "In": [[2.53, 4.69, 8.74], [6.17, 5.42, 4.59], [5.9, 6.59, 7.42], [4.85, 8.77, 4.36], [0.31, 9.2, 2.43], [0.69, 8.26, 9.83], [8.83, 3.97, 3.77], [5.34, 6.01, 10.69], [0.07, 2.69, 6.29], [2.91, 3.89, 3.25], [8.9, 9.92, 10.61], [7.59, 3.97, 8.27], [3.63, 2.91, 0.52], [2.24, 0.39, 4.2], [2.34, 0.64, 7.88], [0.28, 9.61, 6.06], [8.5, 7.71, 2.98], [0.55, 5.67, 1.54]], "O": [[6.84, 5.73, 1.25], [8.93, 2.75, 7.36], [4.49, 0.41, 8.1], [2.63, 1.06, 0.98], [0.01, 1.64, 10.81], [2.62, 7.0, 6.13], [9.38, 1.32, 5.28], [6.44, 8.53, 3.07], [7.26, 5.12, 6.49], [6.8, 3.5, 4.13], [5.92, 7.95, 10.01], [8.12, 8.35, 1.03], [4.53, 2.72, 2.49], [6.68, 10.36, 10.55], [0.73, 4.36, 9.58], [1.9, 4.01, 6.64], [4.57, 7.51, 1.25], [4.26, 10.77, 4.38], [6.47, 5.47, 9.07], [8.51, 0.41, 1.31], [9.8, 5.62, 8.01], [7.13, 9.89, 7.96], [9.4, 8.61, 8.98], [9.2, 0.61, 9.05], [4.4, 8.18, 7.8], [1.73, 2.29, 3.66], [8.19, 6.1, 4.23], [9.38, 4.91, 1.9], [3.78, 9.9, 10.28], [0.34, 0.34, 2.85], [2.08, 7.15, 8.72], [0.62, 1.98, 8.21], [4.19, 2.51, 5.72], [10.8, 9.4, 0.47], [9.23, 9.95, 6.69], [5.02, 10.62, 1.59], [2.13, 9.34, 7.18], [7.3, 3.04, 0.8], [1.46, 5.35, 3.51], [1.95, 7.14, 0.98], [4.07, 4.94, 4.65], [10.69, 7.24, 2.91], [1.41, 9.19, 4.34], [3.44, 2.58, 8.72], [10.07, 4.41, 5.37], [2.71, 9.46, 1.8], [7.93, 7.59, 7.0], [9.75, 2.44, 2.73], [10.64, 7.44, 5.78], [4.24, 5.05, 7.47], [8.9, 4.43, 10.05], [0.9, 10.53, 9.14], [6.96, 1.04, 3.08], [3.21, 7.56, 3.43], [1.73, 3.75, 1.38], [3.73, 4.79, 10.51], [5.16, 1.76, 10.43], [6.66, 0.9, 5.73], [5.55, 7.21, 5.44], [10.5, 6.48, 10.54], [6.36, 2.24, 8.17], [1.26, 0.73, 6.03], [9.31, 9.52, 3.65]], "Si": [[4.92, 1.86, 8.79], [2.8, 7.9, 7.45], [3.1, 7.83, 1.83], [3.53, 10.57, 0.88], [8.45, 8.93, 7.71], [10.76, 1.02, 9.33], [10.26, 5.25, 9.5]]}}, "density": {"method": "The volume that VASP's r²SCAN+rVV10 gave after the learned potential's quench.", "known_error": "It was 4% from the measured density (root mean square) in 45 oxide glasses and dense films.", "g_per_cm3": 6.54}, "thermal_conductivity": {"method": "Calculated by the harmonic theory of Allen and Feldman, in r²SCAN+rVV10 without spin, by our plane-wave PAW DFT code. That relaxed the cell's atoms again at its volume, to 0.003 eV/Å, and found its force constants by perturbation theory, at 500 eV and Γ. They were interpolated to 4×4×4 wavevectors, with the long-ranged forces of the Born charges. A mode's diffusivity sums its couplings to the others by the heat flux, and we gave that sum's delta function a Gaussian's standard deviation of 1.1 meV, which is four spacings of the lower half of the modes. The modes have Bose–Einstein statistics, and the structure is frozen at every temperature. Anharmonicity, the long free paths of sound waves, any electrons' heat and a film's interfaces are left out.", "known_error": "It usually reads low, and it failed its check on films. For about 55 bulk oxide glasses at room temperature, it gave a median 0.8 of the measured value, and 0.65 to 1.1 for eight in ten. About a quarter of those were measured as diffusivities, which we multiplied by our own heat capacities. For 19 oxide and nitride films the median was 0.8 too, but that range was 0.5 to 1.6, and it predicted the changes between one laboratory's films no better than assuming none. In–Zn and In–Ga–Zn oxides read 0.45 to 0.75, and no oxide of Hf or Zr could be checked. Other temperatures are nearly unchecked, and the cold values can be much lower still, as Si₃N₄'s was at 100 K.", "at_300_k_w_per_m_k": 0.663, "along_x_y_and_z_at_300_k_w_per_m_k": [0.67, 0.676, 0.642], "by_temperature_w_per_m_k": {"100 K": 0.37, "150 K": 0.487, "200 K": 0.567, "250 K": 0.623, "300 K": 0.663, "400 K": 0.712, "500 K": 0.74, "600 K": 0.758}}, "dielectric_response": {"method": "Perturbation theory in r²SCAN+rVV10 by our DFT code, on a shifted 2×2×2 mesh, with the ions' part from the harmonic modes at Γ. One soft mode can dominate that part in a cell.", "known_error": "These weren't themselves checked against measurements. In 356 oxide cells both constants were a median 2% above those of a method in VASP, whose static constant erred by about 25% against measured oxides. That one was 1.6 to 1.8 times too high for five of nine films with much La or Zr, and only 0.4 to 0.6 of the four highest measured constants, those of Nb₂O₅, SrTa₂O₆, LaLuO₃ and a bismuth borate.", "electronic_dielectric_constant": 3.85, "static_dielectric_constant": 14.6, "mean_born_charges_e": {"Ge": 3.38, "Hf": 4.9, "In": 3.31, "O": -2.13, "Si": 3.36}}, "run_times": ["r²SCAN+rVV10 relaxation, perturbation theory with a field and Allen–Feldman sums in our DFT code (99 atoms): 617 s on 16 vCPUs (AMD EPYC)."]}